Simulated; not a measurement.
{"formula": "V2Ni8As", "space_group": "C2/m", "property": "orbital make-up of the electronic states", "method": {"name": "r²SCAN, with Löwdin's projections of the states", "program": "our DFT code", "known_error": "In our tests on 61 crystals, our DFT code and VASP agreed within 0.05 eV on a centre and 1 point on a share nine times in ten, but another choice of orbitals often changes a share by 10 to 60% of itself, and typically moves a centre by 0.1 eV, or by 0.3 for an early metal's d and 0.7 for a metal's p."}, "notes": ["Our DFT code projects the states on free atoms' orbitals, made orthogonal by Löwdin's method, and our own script averages over energy, so counts and shares are approximate.", "A shell's centre is the mean energy of the middle 80% of its filled states, over all its element's atoms, and its marks are the means around their 10% and 90% points. Its count includes its share of the bonds, so a formally empty shell has one too.", "Energies are from the Fermi level, and states are counted down to −12 eV, or −17 for V 3d, As 4s and As 4p. A shell may have gaps between its marks, so its centre is a mean and needn't be a level. Weight in a distant band can pull a mark far out, and the centre too.", "Densities of states are of both spins, and are converged to about 5%, except beside narrow peaks and in dips. Those at the Fermi level are averaged over about 0.1 eV, so beside a steep edge they take in its tail.", "The rest of the states lies in shells that aren't named, such as most elements' outer s, or in no orbital, as between the atoms. Most metals' empty p shells aren't projected on, so their neighbours' counts and shares take in part of that weight."], "caution": "The crystal's structure or ground state is in some doubt; see the notes after the results.", "structure": {"cell": {"a": 12.742, "b": 3.574, "c": 5.58, "beta": 105.01}, "sites": [["V", "4i", 0.2791, 0, 0.3501], ["Ni", "4i", 0.0921, 0, 0.4521], ["Ni", "4i", 0.1791, 0, 0.9101], ["Ni", "4i", 0.3547, 0, 0.8086], ["Ni", "4i", 0.4573, 0, 0.2727], ["As", "2a", 0, 0, 0]], "relaxed_in": "r²SCAN", "starting_structure": "a calculated one from the Alexandria database"}, "values": {"filled_shells": {"V 3d": {"electrons_per_atom": 3.9, "centre_eV": -2.47, "lower_mark_eV": -4.4, "upper_mark_eV": -0.4}, "Ni 3d": {"electrons_per_atom": 8.8, "centre_eV": -2.2, "lower_mark_eV": -4.0, "upper_mark_eV": -0.7}, "As 4s": {"electrons_per_atom": 1.7, "centre_eV": -12.57, "lower_mark_eV": -13.7, "upper_mark_eV": -5.1}, "As 4p": {"electrons_per_atom": 3.8, "centre_eV": -5.55, "lower_mark_eV": -7.6, "upper_mark_eV": -1.9}}, "states_at_the_fermi_level_per_eV_per_atom": 0.91, "mean_states_per_eV_per_atom_in_ranges_from_the_fermi_level": {"−1.5 to 0 eV": 1.58, "−0.3 to 0 eV": 1.02, "0 to 0.3 eV": 0.84, "0 to 1.5 eV": 0.81}, "shares_at_the_fermi_level_percent": {"Ni 3d": 62, "V 3d": 26, "As 4p": 3, "As 4s": 1, "the rest": 9}, "states_at_the_fermi_level_per_eV_per_atom_of_its_element": {"V 3d": 1.28, "Ni 3d": 0.77, "As 4s": 0.059, "As 4p": 0.31}}, "ground_state": {"method": "r²SCAN", "program": "our DFT code", "energy_above_hull_meV_per_atom": 92, "magnetic_order": "antiferromagnetic"}, "notes_on_the_results": {"notes": ["Within 1.5 eV of the Fermi level the density of states, per eV and atom and averaged over about 0.1 eV, is highest (2.36) at −1.40 eV. Within 1.5 eV of the Fermi level it is lowest (0.72) at +0.90 eV.", "The remaining notes are on the crystal's structure and ground state.", "DFT often gives a metal weak moments that the real one lacks, so this one's may not be real."]}, "run_times": {"this_property": ["Our DFT code, r²SCAN single point with density of states (22 atoms, 400 k-points, 2,166-point k-mesh for the density of states, spin-polarised): 4.9 min on 16 vCPUs (AMD EPYC)."]}}